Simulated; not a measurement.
{"formula": "La5Ge3S", "space_group": "P6_3/mcm", "property": "magnetic moments under pressure", "method": {"name": "r²SCAN, from cells of slightly less and more volume with the shape and atoms relaxed, at 0 K", "program": "dft", "known_error": "In our tests of r²SCAN on three strongly magnetic metals, the net moment's fall with pressure was within 12% of the measured one in two of them, but three times too small in YFe₂, and in 29 crystals whose d ln m/d ln V was 1 or more, another meta-GGA found no magnetic order in half, and typically differed by a factor of two in the rest."}, "caution": "Some of these results are doubtful; see the notes after them.", "values": {"log_moment_slope_with_log_volume": 0.56, "hydrostatic_bulk_modulus_GPa": 59.4}, "structure": {"cell": {"a": 9.146, "c": 7.073}, "sites": [["La", "4d", "1/3", "2/3", 0], ["La", "6g", 0.2523, 0, 0.25], ["Ge", "6g", 0.605, 0, 0.25], ["S", "2b", 0, 0, 0]], "relaxed_in": "r²SCAN", "starting_structure": "a guess, made by putting other elements into another crystal's structure, and relaxing or resizing it with learned potentials"}, "ground_state": {"method": "r²SCAN", "program": "dft", "energy_above_hull_meV_per_atom": 56, "magnetic_order": "ferromagnetic"}, "notes_on_the_results": {"notes": ["With 2% less and more volume (steps of 0.02 in ln V), and the shape and atoms relaxed, in the same magnetic order, the pressure changes by +1.23 and −1.15 GPa, which is a bulk modulus of 59.4 GPa. Each 1% of volume changes a by 0.22% and c by 0.55%.", "The integral of the spin density's size, which is 0.14 μB per atom, changes by −1.19% when squeezed and by +1.05% when stretched, so d ln m/d ln V is 0.56. The net moment changes by −0.006 and +0.005 μB per formula unit.", "Its elastic constants didn't settle whether the structure is mechanically stable, and these results are for it with its symmetry kept.", "The remaining notes are on the crystal's structure and ground state.", "DFT often gives a metal weak moments that the real one lacks, so this one's may not be real."]}, "run_times": {"this_property": ["r²SCAN relaxation in a fixed cell, 5 runs (18 atoms, 252 k-points, spin-polarised): from 51 s (1 step) to 2.8 min (4 steps) on 16 vCPUs (Intel Xeon), summing to 8.2 min."]}}